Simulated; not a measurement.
{"formula": "Sc2CrC3", "space_group": "Pbam", "property": "optical response and colour of a metal", "method": {"name": "r²SCAN", "program": "dft", "known_error": "In our tests on 21 metals, its reflectance near 633 nm missed the measured one by 4 percentage points in the median, but by 19 to 28 in copper, TiN and AuAl₂, and in an earlier test by 38 in VN."}, "notes": ["The spectrum is that of independent particles, without local fields or spin–orbit coupling. The free electrons' damping isn't calculated, but taken as 0.1 eV. The transitions between bands are smeared by 0.1 eV, and their lifetimes, which would smooth peaks and dips, are left out.", "A reflectance is a flat surface's at normal incidence, and the colour is that of its mirror reflection in daylight. They and ε are means over polarisations. The film is free-standing and has that mean ε, and the sunlight is AM1.5G. The sphere is far smaller than the wavelength, and a value for a range is a mean over photon energy.", "These are the figures of the magnetic order that is given, and can change much with that order. The plasma energy and colour can be far off if the moments are false.", "The lowest plasmon is taken as the first energy at which ε₁ rises through zero with an ε₂ under 2, or under 5 if that zero is sharp. The strongest peak of energy loss can lie far higher. Over 8 eV ε₁ often grazes zero, so the plasmon can be many eV wide, and another zero could have counted. Its energy hasn't been tested against measurement.", "The remaining notes are on the crystal's structure and ground state.", "r²SCAN can give a metal moments that are too large, or that the real one lacks, and can choose the wrong order."], "values": {"unscreened_plasma_energy_of_free_electrons_eV": 2.71, "least_unscreened_plasma_energy_over_polarisations_eV": 1.78, "polarisation_of_plasmon_and_onset": "along c", "lowest_plasmon_eV": 14.94, "interband_onset_eV": null, "reflectance_percent": {"450 nm": 35, "550 nm": 39, "633 nm": 42, "650 nm": 43}, "permittivity_at_633_nm": {"ε1": 2.0, "ε2": 12}, "interband_ε2": {"0.5 eV": 47, "0.75 eV": 33, "1 eV": 26, "1.25 eV": 21, "1.5 eV": 16, "2 eV": 12, "3 eV": 9.0, "5 eV": 9.2}, "colour_CIELAB": {"L*": 69, "a*": 1, "b*": 6, "C*": 6}, "sunlight_absorbed_by_an_opaque_piece_percent": 52, "daylight_through_a_10_nm_film_percent": 39, "width_of_hyperbolic_range_eV": 0.0, "absorption_of_a_small_sphere_in_water_um2_per_um3": {"400 to 700 nm": 17, "700 to 1350 nm": 7.4}, "mean_interband_ε2_from_800_to_2500_nm": 27}, "structure": {"cell": {"a": 5.771, "b": 14.095, "c": 3.284}, "sites": [["Sc", "2a", 0, 0, 0], ["Sc", "2d", 0, 0.5, 0.5], ["Sc", "4g", 0.1242, 0.3129, 0], ["Cr", "4h", 0.2013, 0.1539, 0.5], ["C", "4g", 0.1819, 0.5919, 0], ["C", "4h", 0.1053, 0.7784, 0.5], ["C", "4h", 0.1376, 0.8825, 0.5]], "relaxed_in": "r²SCAN", "starting_structure": "a measured one from the Crystallography Open Database"}, "ground_state": {"method": "r²SCAN", "program": "dft", "energy_above_hull_meV_per_atom": 0, "magnetic_order": "ferromagnetic"}, "notes_on_the_results": {"notes": ["The free electrons' plasma energy is 2.71 eV (2.0 along a, 1.8 along b and 3.9 along c). The plasmon is given for light polarised along c, where the crystal conducts best. That polarisation's ε₁ first rises through zero at 1.79 eV, but with an ε₂ of 11 that is too damped to count as a plasmon. The lowest zero that is sharp, or has little loss, is the plasmon at 14.94 eV.", "Up to 8 eV, the mean ε₂ of the transitions between bands has a local peak of 11 at 4.5 eV. For light polarised along c, the ε₂ of the transitions between bands is already over 1 at 0.3 eV, the lowest energy that is looked at, so no onset is given. A clear window, in which it stays under 1 just above the plasmon, is looked for only where the plasmon lies under 5 eV.", "At 633 nm, depending on the polarisation, it reflects 37% along a, 47% along b and 43% along c, a contrast of 9 points by the unrounded values.", "The absorption of a small sphere of it in water has no strong, clear peak between 0.5 and 5 eV, but rises to 45 μm² per μm³ by 5 eV. The sphere's plasmon needs ε₁ near −3.5 and a small ε₂.", "From 0.3 eV, the lowest energy that is looked at, to 1.78 eV, ε₁ is negative for one polarisation and positive for another, and that is the widest of several such stretches. But to count as hyperbolic it has to be larger in size than ε₂ in both, and no such range is 0.05 eV wide. Within that stretch it comes nearest at 0.30 eV, where ε is 5.6 + 52i along a, 27 + 71i along b and −101 + 90i along c."]}, "run_times": {"this_property": ["r²SCAN single point with independent-particle optics (24 atoms, 384 k-points, 148 empty bands, spin-polarised): 64 min on 16 vCPUs (AMD EPYC)."]}}